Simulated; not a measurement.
{"formula": "PrAlSi2", "space_group": "P-3m1", "property": "relaxed structure and formation energy", "method": {"name": "r²SCAN", "program": "our DFT code", "known_error": "On compounds of trivalent lanthanides with 4f in the core in our tests, it missed measured volumes by 1.5% and five formation enthalpies by 0.1 eV per atom on average. Its competing phases and elements may have used one too. Put on one zero, their energies agreed within 0.13 meV per atom in nine of ten, but about one magnetic run in fifty ended in another state."}, "notes": ["A learned potential took the relaxation's first steps, and DFT finished it. No distortion of lower symmetry was looked for, except any that an order of spins or orbitals brings, so the crystal may be unstable against one.", "The hull is built from a list of measured and predicted phases of these elements, in the same method. Most of those were relaxed by a learned potential and then loosely by DFT, which in a few left the potential's cell as it was.", "The states at the Fermi level are averaged over about 0.1 eV.", "A label such as Si1 counts that element's sites, in the structure's order.", "The formation energy is relative to double hcp Pr, fcc Al and diamond Si.", "Our list of phases has no other structure of this formula, so none was compared.", "Pr is calculated as trivalent, with its 4f electrons held in the core, so their moment and levels are left out. Its PAW file is pslibrary's, regenerated with an added f projector that was set by agreement with VASP.", "Holding 4f in the core leaves false steps in formation energy from one lanthanide to the next. The energy above the hull mostly cancels these steps. A frozen 4f shell overstates the lanthanides' contraction. In our r²SCAN tests against measured cells, insulators' volumes were typically 2% too large with Pr or Nd and 1 to 2% too small with Dy to Tm, against 0.5% too large with Y, La or Lu."], "values": {"formation_energy_eV_per_atom": -0.523, "energy_above_hull_meV_per_atom": 27, "band_gap_eV": 0.0, "states_at_fermi_level_per_eV_per_atom": 0.26, "unenhanced_sommerfeld_coefficient_mJ_per_K2_per_mol_of_atoms": 0.61, "density_g_per_cm3": 4.39, "volume_Å3_per_atom": 21.18, "magnetic_order_without_4f_moments": "none", "dimensions_of_bonding": 3, "is_polar": false, "nearest_neighbours_Å": {"Si–Si": 2.41, "Al–Si": 2.5, "Pr–Si": 3.11}, "neighbours": {"Pr": "9 Si (3 at 3.11, 3 at 3.12 and 3 at 3.19 Å) and 3 Al at 3.58 Å", "Al": "4 Si (3 at 2.50 and 1 at 2.55 Å), 3 Al at 3.05 Å and 3 Pr at 3.58 Å", "Si1": "3 Si at 2.41 Å and 6 Pr (3 at 3.12 and 3 at 3.19 Å)", "Si2": "4 Al (3 at 2.50 and 1 at 2.55 Å) and 3 Pr at 3.11 Å"}, "lowest_mixture_of_other_formulas": [{"formula": "PrAlSi", "space_group": "I4_1md", "share_of_atoms": 0.75, "formation_energy_eV_per_atom": -0.733, "structure_is_by_analogy": true}, {"formula": "Si", "share_of_atoms": 0.25}], "energy_above_that_mixture_meV_per_atom": 27}, "structure": {"cell": {"a": 4.167, "c": 11.266}, "sites": [["Pr", "2c", 0, 0, 0.1814], ["Al", "2d", "1/3", "2/3", 0.4171], ["Si", "2d", "1/3", "2/3", 0.0051], ["Si", "2d", "1/3", "2/3", 0.6431]], "relaxed_in": "r²SCAN", "before_relaxation": {"source": "a calculated one from the Materials Project", "space_group": "P-3m1", "cell": {"a": 4.156, "c": 11.3}, "sites": [["Pr", "2c", 0, 0, 0.1818], ["Al", "2d", "1/3", "2/3", 0.4182], ["Si", "2d", "1/3", "2/3", 0.0049], ["Si", "2d", "1/3", "2/3", 0.6428]]}}, "notes_on_the_results": {"notes": ["The relaxed crystal is itself among the listed phases, one from the Materials Project, and the Materials Project or the COD lists a sample in its space group.", "No moments survive from a start with parallel spins.", "Its electrons could fill whole bands, but these overlap the next by at least 1.97 eV."]}, "run_times": {"relaxation_and_ground_state": ["The learned potential PET-OMat, first guess at the structure, which DFT may not use (8 atoms): 9 s on 4 vCPUs (AMD EPYC).", "Our DFT code, r²SCAN single point, 4 runs (8 atoms): from 6 s (243 k-points, light settings) to 12 s (576 k-points) on 4 vCPUs (AMD EPYC), summing to 34 s.", "Our DFT code, r²SCAN relaxation (8 atoms, 243 k-points, 5 steps): 10 s on 4 vCPUs (AMD EPYC).", "Our DFT code, r²SCAN relaxation (8 atoms, 576 k-points, 4 steps): 12 s on 16 vCPUs (Intel Xeon).", "Our DFT code, r²SCAN single point with band energies (8 atoms, 400 k-points, bands at 166 k-points): 7 s on 16 vCPUs (AMD EPYC).", "Together these used 8.6 vCPU-minutes."]}}